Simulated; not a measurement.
{"formula": "Ba2AlSbTe5", "space_group": "Cmc2_1", "property": "Bader charges", "method": {"name": "r²SCAN+rVV10, with Bader's analysis of the density", "program": "our DFT code", "known_error": "In our tests on over 100 crystals, our DFT code's and VASP's mean charges of an element differed by 0.01 e in the median, and by about 0.3 e at most, in perchlorates, where our DFT code's match a calculation with all the electrons."}, "notes": ["Sites are numbered by element in the order of the structure's list, and are given only where an element's atoms differ by 0.05 e or more.", "A Bader charge is not an oxidation state: in a salt it's usually smaller, and in an alloy it also counts how the atoms share the space.", "Our own script averages the atoms' charges, and gives any maximum of the density on a bond between two like atoms of a non-metal or metalloid to those atoms.", "The values leave out spin–orbit coupling.", "The remaining notes are on the crystal's structure and ground state.", "The gap in r²SCAN+rVV10 is typically 20 to 30% too narrow, by our tests."], "caution": "The crystal's structure or ground state is in some doubt; see the notes after the results.", "values": {"mean_charges_e": {"Ba": 1.41, "Al": 1.93, "Sb": 0.7, "Te": -1.09}, "charges_of_unlike_sites_e": {"Te1": -1.24, "Te2": -0.83, "Te3": -1.05, "Te4": -0.97, "Te5": -1.35}, "mean_basin_volumes_Å3": {"Ba": 28.5, "Al": 9.1, "Sb": 25.4, "Te": 45.5}}, "structure": {"cell": {"a": 4.49, "b": 20.324, "c": 13.985}, "sites": [["Ba", "4a", 0, 0.1127, 0], ["Ba", "4a", 0, 0.1277, 0.3718], ["Al", "4a", 0, 0.4361, 0.2507], ["Sb", "4a", 0, 0.2118, 0.6608], ["Te", "4a", 0, 0.0452, 0.645], ["Te", "4a", 0, 0.2836, 0.0169], ["Te", "4a", 0, 0.3132, 0.3168], ["Te", "4a", 0, 0.3523, 0.684], ["Te", "4a", 0, 0.5022, 0.4087]], "relaxed_in": "r²SCAN+rVV10", "starting_structure": "a calculated one from the Alexandria database"}, "ground_state": {"method": "r²SCAN+rVV10", "program": "our DFT code", "energy_above_hull_meV_per_atom": 20, "magnetic_order": "none"}, "notes_on_the_results": {"notes": ["The remaining notes are on the crystal's structure and ground state.", "The crystal lies 20 meV per atom above another structure of this formula, one built by analogy with a form of Ba₂GaSbTe₅, in space group Pnma."]}, "run_times": {"this_property": ["Our DFT code, r²SCAN+rVV10 single point with Bader charges (18 atoms, 81 k-points): 37 s on 16 vCPUs (AMD EPYC)."]}}